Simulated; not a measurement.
{"formula": "Y2AgAuS4", "space_group": "P-6m2", "property": "Bader charges", "method": {"name": "r²SCAN+rVV10, with Bader's analysis of the density", "program": "our DFT code", "known_error": "In our tests on over 100 crystals, our DFT code's and VASP's mean charges of an element differed by 0.01 e in the median, and by about 0.3 e at most, in perchlorates, where our DFT code's match a calculation with all the electrons."}, "notes": ["Sites are numbered by element in the order of the structure's list, and are given only where an element's atoms differ by 0.05 e or more.", "A Bader charge is not an oxidation state: in a salt it's usually smaller, and in an alloy it also counts how the atoms share the space.", "Our own script averages the atoms' charges, and gives any maximum of the density on a bond between two like atoms of a non-metal or metalloid to those atoms.", "The values leave out spin–orbit coupling.", "The remaining notes are on the crystal's structure and ground state.", "r²SCAN+rVV10 puts Cu's and Ag's filled d levels too high, so such a compound's gap is typically 0.6 to 1.1 eV too narrow, and can close.", "With spin–orbit coupling a gap in r²SCAN+rVV10 is usually too narrow, so it needn't be nearer the real one than the gap without."], "values": {"mean_charges_e": {"Ag": 0.37, "Y": 2.05, "Au": 0.17, "S": -1.16}, "charges_of_unlike_sites_e": {"S1": -1.21, "S2": -1.11}, "mean_basin_volumes_Å3": {"Ag": 30.6, "Y": 14.4, "Au": 32.7, "S": 29.7}}, "structure": {"cell": {"a": 4.046, "c": 14.884}, "sites": [["Ag", "1a", 0, 0, 0], ["Y", "2h", "1/3", "2/3", 0.2523], ["Au", "1f", "2/3", "1/3", 0.5], ["S", "2g", 0, 0, 0.157], ["S", "2i", "2/3", "1/3", 0.3469]], "relaxed_in": "r²SCAN+rVV10", "starting_structure": "a calculated one from the Open Quantum Materials Database"}, "ground_state": {"method": "r²SCAN+rVV10", "program": "our DFT code", "energy_above_hull_meV_per_atom": 85, "magnetic_order": "none"}, "run_times": {"this_property": ["Our DFT code, r²SCAN+rVV10 single point with Bader charges (8 atoms, 243 k-points): 19 s on 4 vCPUs (AMD EPYC)."]}}